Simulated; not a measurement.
{"series": "cyclo[CCHCH2CHCHCHCHCH]* → cyclo[CCCH2CHCHCHCHCH]* + H*, on the clean faces of conductors", "what_changes": "the face", "about": "These values are gathered from the members' own records, and the series may have further members that aren't given here. A pair of members is compared in the methods that have both. The methods disagree on it if two put it in opposite orders, each by more than any stated margin, and it's otherwise too close to tell if one is within that margin. Signs are counted likewise. A percentage is null where the mean size is within the margin. Agreement between methods doesn't show that they're right.", "quantities": [{"quantity": "the reaction's energy, in eV", "methods_and_checks": ["Plane-wave PAW DFT. rev-vdW-DF2 made the structures and vibrations, from starts that learned potentials proposed, and r²SCAN+rVV10, optB88-vdW and RPBE are single points on those structures. optB88-vdW is close kin to rev-vdW-DF2, so their agreement shows little, and RPBE has no dispersion, so it binds large fragments too weakly. A star marks what is adsorbed. Each fragment is alone in its cell on a clean face, where a film that grows is crowded and rough. Energies are electronic, with no zero-point energy unless they say so. Against 9 binding energies of H, O and small molecules on Ru, Rh and Ir, derived from measurements, the mean absolute error was 0.33 eV (29% of the mean size) in rev-vdW-DF2, 0.49 (43%) in r²SCAN+rVV10, 0.33 (29%) in optB88-vdW and 0.29 (25%) in RPBE. In rev-vdW-DF2, all of them were too strong. RPBE's error is mostly that of NH₃ and two alkanes, which it binds too weakly or not at all. In rev-vdW-DF2, 7 differences between them of over 0.2 eV (0.61 on average) were 25% off, and 100% had the right sign. So rev-vdW-DF2 missed our pass mark (0.2 eV and 25%, with differences under 50% off and 85% right in sign). Trends between faces are barely tested. No measured case had a halogen, a precursor or a large ligand, or was on Mo or a compound."], "members": [{"member": "Cu(111)", "rev-vdW-DF2": 0.27, "r²SCAN+rVV10": 0.19, "optB88-vdW": 0.31, "RPBE": 0.27}, {"member": "IrSi(011)", "rev-vdW-DF2": 0.11, "r²SCAN+rVV10": 0.13, "optB88-vdW": -0.03, "RPBE": -0.12}, {"member": "Rh(100)", "rev-vdW-DF2": -0.15, "r²SCAN+rVV10": -0.19, "optB88-vdW": -0.09, "RPBE": -0.04}, {"member": "θ-CuAl₂(101)", "rev-vdW-DF2": 0.13, "r²SCAN+rVV10": 0.08, "optB88-vdW": 0.08, "RPBE": 0.05}], "agreement": {"margin": 0.05, "all methods but RPBE": {"on_each_member's_sign": {"agree": 3, "disagree": 0, "too_close_to_tell": 1}, "on_each_pair's_order": {"agree": 5, "disagree": 0, "too_close_to_tell": 1}}, "all methods": {"on_each_member's_sign": {"agree": 1, "disagree": 1, "too_close_to_tell": 2}, "on_each_pair's_order": {"agree": 4, "disagree": 1, "too_close_to_tell": 1}}, "r²SCAN+rVV10 against rev-vdW-DF2": {"on_each_member's_sign": {"agree": 4, "disagree": 0}, "on_each_pair's_order": {"agree": 5, "disagree": 0, "too_close_to_tell": 1}, "mean_difference": -0.0375, "mean_absolute_difference_as_percent_of_the_mean_size": 28.8, "mean_absolute_difference_in_changes_between_members_as_percent_of_their_mean_size": 24.2}, "optB88-vdW against rev-vdW-DF2": {"on_each_member's_sign": {"agree": 3, "disagree": 0, "too_close_to_tell": 1}, "on_each_pair's_order": {"agree": 5, "disagree": 0, "too_close_to_tell": 1}, "mean_difference": -0.0225, "mean_absolute_difference_as_percent_of_the_mean_size": 43.9, "mean_absolute_difference_in_changes_between_members_as_percent_of_their_mean_size": 53.9}, "RPBE against rev-vdW-DF2": {"on_each_member's_sign": {"agree": 1, "disagree": 1, "too_close_to_tell": 2}, "on_each_pair's_order": {"agree": 4, "disagree": 1, "too_close_to_tell": 1}, "mean_difference": -0.05, "mean_absolute_difference_as_percent_of_the_mean_size": 63.6, "mean_absolute_difference_in_changes_between_members_as_percent_of_their_mean_size": 85.9}}}, {"quantity": "the barrier, as the rise from the reactants to the highest of them, the top and the products, in eV", "methods_and_checks": ["Plane-wave PAW DFT. rev-vdW-DF2 made the structures and vibrations, from starts that learned potentials proposed, and r²SCAN+rVV10, optB88-vdW and RPBE are single points on those structures. optB88-vdW is close kin to rev-vdW-DF2, so their agreement shows little, and RPBE has no dispersion, so it binds large fragments too weakly. A star marks what is adsorbed. Each fragment is alone in its cell on a clean face, where a film that grows is crowded and rough. Energies are electronic, with no zero-point energy unless they say so. Against 15 barriers of small molecules on Ru, Rh, Ir and NiAl, derived from measurements (three are those of functionals that match molecular beams, one of them RPBE), the mean absolute error was 0.41 eV (46% of the mean size) in rev-vdW-DF2, 0.50 (55%) in r²SCAN+rVV10, 0.35 (39%) in optB88-vdW and 0.16 (18%) in RPBE. On average rev-vdW-DF2 put the 7 from the gas 0.56 eV (77%) too low, the 5 splittings on the surface 0.29 eV (31%) too low and the 3 recombinations 0.28 eV (22%) too high. In rev-vdW-DF2, 29 differences between them of over 0.2 eV (0.87 on average) were 58% off, and 86% had the right sign. So rev-vdW-DF2 missed our pass mark (0.2 eV and 25%, with differences under 50% off and 85% right in sign). RPBE met it. Trends between faces are barely tested. No measured case had a halogen, a precursor or a large ligand, or was on Mo or a silicide."], "members": [{"member": "Cu(111)", "rev-vdW-DF2": 1.1, "r²SCAN+rVV10": 1.11, "optB88-vdW": 1.15, "RPBE": 1.13}, {"member": "IrSi(011)", "rev-vdW-DF2": 1.0, "r²SCAN+rVV10": 1.12, "optB88-vdW": 0.82, "RPBE": 0.41}, {"member": "Rh(100)", "rev-vdW-DF2": 0.46, "r²SCAN+rVV10": 0.47, "optB88-vdW": 0.53, "RPBE": 0.57}, {"member": "θ-CuAl₂(101)", "rev-vdW-DF2": 1.13, "r²SCAN+rVV10": 1.22, "optB88-vdW": 1.16, "RPBE": 1.03}], "agreement": {"margin": 0.05, "all methods but RPBE": {"on_each_member's_sign": {"agree": 4, "disagree": 0}, "on_each_pair's_order": {"agree": 4, "disagree": 0, "too_close_to_tell": 2}}, "all methods": {"on_each_member's_sign": {"agree": 4, "disagree": 0}, "on_each_pair's_order": {"agree": 3, "disagree": 2, "too_close_to_tell": 1}}, "r²SCAN+rVV10 against rev-vdW-DF2": {"on_each_member's_sign": {"agree": 4, "disagree": 0}, "on_each_pair's_order": {"agree": 4, "disagree": 0, "too_close_to_tell": 2}, "mean_difference": 0.0575, "mean_absolute_difference_as_percent_of_the_mean_size": 6.2, "mean_absolute_difference_in_changes_between_members_as_percent_of_their_mean_size": 19.4}, "optB88-vdW against rev-vdW-DF2": {"on_each_member's_sign": {"agree": 4, "disagree": 0}, "on_each_pair's_order": {"agree": 5, "disagree": 0, "too_close_to_tell": 1}, "mean_difference": -0.0075, "mean_absolute_difference_as_percent_of_the_mean_size": 8.9, "mean_absolute_difference_in_changes_between_members_as_percent_of_their_mean_size": 36.5}, "RPBE against rev-vdW-DF2": {"on_each_member's_sign": {"agree": 4, "disagree": 0}, "on_each_pair's_order": {"agree": 4, "disagree": 1, "too_close_to_tell": 1}, "mean_difference": -0.138, "mean_absolute_difference_as_percent_of_the_mean_size": 22.5, "mean_absolute_difference_in_changes_between_members_as_percent_of_their_mean_size": 105.7}}}]}